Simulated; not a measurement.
{"formula": "LuCo3B2", "space_group": "P6/mmm", "property": "relaxed structure and ground state", "method": {"name": "r²SCAN0", "program": "dft", "in_general": "The crystal is relaxed with density functional theory in a plane-wave PAW code, using r²SCAN0, a hybrid of r²SCAN with a quarter of exact exchange, with spin. DFT starts from a learned potential's guess (PET-MAD or PET-OMat) where that lies near the starting structure, and from the starting structure too where the guess goes far. A few collinear magnetic orders are tried wherever a moment survives, and the relaxation keeps the starting symmetry unless such an order lowers it. All this is at 0 K, for perfectly ordered crystals, without zero-point energy, spin–orbit coupling, a Hubbard U or long-range dispersion forces. Here r²SCAN relaxes each crystal first and searches its magnetic orders. r²SCAN0 then relaxes it again on a coarser k-mesh, and its energy is corrected to the usual mesh by the change that r²SCAN shows between the two. In HSE06, where we tested it, that leaves an error of about 2 meV per atom in an insulator, and up to 20 in a metal. Where both functionals give a crystal no moments and a gap of over 0.15 eV, and r²SCAN shows that the coarser mesh displaces its structure, that is corrected in the same way.", "caveats": ["In a magnetic alloy or element, r²SCAN0 has several states of the d orbitals, and one of lower symmetry may lie below this one. In our tests in HSE06 one did in four of eight such metals, by 0.04 to 0.21 eV per atom.", "The hcp Co that was compared keeps the crystal's symmetry. In our tests in HSE06, a state of its d orbitals with lower symmetry lay up to 0.11 eV per atom below that, though still above fcc Co."]}, "notes": ["In a magnetic alloy or element, r²SCAN0 has several states of the d orbitals, and one of lower symmetry may lie below this one. In our tests in HSE06 one did in four of eight such metals, by 0.04 to 0.21 eV per atom.", "r²SCAN0 began from r²SCAN's result, and ran on a coarser k-mesh. Its energy is corrected to the usual mesh by the change that r²SCAN shows between the two, which in a metal leaves it uncertain by 5 to 20 meV per atom.", "The hcp Co that was compared keeps the crystal's symmetry. In our tests in HSE06, a state of its d orbitals with lower symmetry lay up to 0.11 eV per atom below that, though still above fcc Co."], "structure": {"cell": {"a": 5.087, "c": 2.973}, "sites": [["Lu", "1a", 0, 0, 0], ["Co", "3g", 0.5, 0, 0.5], ["B", "2c", "1/3", "2/3", 0]], "relaxed_in": "r²SCAN0", "starting_structure": "a measured one from the Crystallography Open Database", "before_relaxation": {"space_group": "P6/mmm", "cell": {"a": 4.959, "c": 3.035}, "sites": [["Lu", "1a", 0, 0, 0], ["Co", "3g", 0.5, 0, 0.5], ["B", "2c", "1/3", "2/3", 0]]}}, "values": {"volume_Å3_per_atom": 11.11, "density_g_per_cm3": 9.3, "formation_energy_eV_per_atom": -0.299, "band_gap_eV": 0.0, "magnetic_order": "ferrimagnetic", "net_spin_moment_μB_per_formula_unit": 0.93, "largest_atomic_spin_moment_μB": 1.66}, "measured": ["Measured at an unlisted temperature: a = 4.959 Å and c = 3.035 Å (Dopovidi Akademii Nauk Ukrains'koi RSR, Seriya A: Fiziko-Tekhnichni ta Matematichni Nauki, page 939, 1969; COD 1510620). The relaxed volume is 3.1% larger."], "notes_on_the_results": {"notes": ["Relaxed LuCo₃B₂: space group P6/mmm, 6 atoms in the primitive cell, 11.11 Å³ per atom, 9.30 g/cm³", "Neighbours: Lu has 6 B at 2.94 Å, 12 Co at 2.95 Å and 2 Lu at 2.97 Å. Co has 4 B at 2.09 Å, 4 Co at 2.54 Å and 4 Lu at 2.95 Å. B has 6 Co at 2.09 Å and 3 Lu at 2.94 Å [BCo₆Lu₃ tricapped trigonal prism].", "Formation energy: −0.299 eV per atom, from hcp Lu (space group P6_3/mmc, ferromagnetic in the lowest state that our search found in r²SCAN0, unlike the real metal), hcp Co (space group P6_3/mmc, antiferromagnetic in the lowest state that our search found in r²SCAN0, unlike the real metal) and α-rhombohedral B (space group R-3m).", "Magnetism: ferrimagnetic, with a net moment of 0.93 μB per formula unit (μ₀M = 0.163 T). Spins are opposed in 2/3 of the Co–Co pairs at 2.54 Å and in none at 2.97 Å. The moments within atomic spheres, whose radii are about 0.4 of each atom's shortest bond and so grow with it, are Lu −0.11; Co 1.52 and −1.66; B −0.03 μB. This order is the lowest that a search in r²SCAN found from seven collinear starts. In r²SCAN itself, the best order with opposed spins lies 8.9 meV per Co below parallel spins.", "This state strains the crystal by up to 0.6%, which is averaged out in the structure above.", "r²SCAN had relaxed the crystal to 10.45 Å³ per atom.", "Band gap (r²SCAN0): none, so it is a metal."]}, "run_times": {"this_calculation": ["r²SCAN single point, 14 runs: from 3 s (6 atoms, 588 k-points, light settings) to 50 s (12 atoms, 288 k-points, spin-polarised, light settings) on 4 vCPUs, summing to 3.5 min.", "r²SCAN single point, 2 runs (spin-polarised): 8 s (6 atoms, 1,700 k-points) and 18 s (12 atoms, 850 k-points) on 16 vCPUs (AMD EPYC).", "r²SCAN relaxation (6 atoms, 768 k-points, spin-polarised, 7 steps): 15 s on 4 vCPUs (AMD EPYC).", "r²SCAN relaxation, 3 runs (spin-polarised): from 15 s to 35 s (both of those: 6 atoms, 1,700 k-points, 5 steps) on 16 vCPUs, summing to 75 s.", "r²SCAN0 single point, 6 runs (6 atoms, 225 k-points, spin-polarised): 57 s to 9.3 min each on 16 vCPUs, summing to 18 min.", "r²SCAN0 relaxation, 2 runs (6 atoms, 225 k-points, spin-polarised, 7 steps): 7.1 to 10 min each on 16 vCPUs (AMD EPYC).", "Together these used 10 vCPU-hours."]}}